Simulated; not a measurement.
{"formula": "GaTaBr6", "space_group": "C2/m", "property": "electric field gradients and quadrupole couplings", "method": {"name": "r²SCAN+rVV10", "program": "dft", "known_error": "In our tests on 74 crystals, 83 quadrupole couplings of various elements lay typically 10% from the measured ones, and within 25% four times in five, though small ones can be far off."}, "notes": ["The gradients are for atoms at rest. Vzz is the tensor's principal value of largest size. A coupling is the size of eQVzz/h, for the isotope's tabulated quadrupole moment Q (Stone, IAEA, INDC(NDS)-0833, 2021). A site's number counts its element's sites in the structure's order.", "Spin–orbit coupling is left out, which can move the gradients at and beside Ta. In our tests it moved some heavy elements' by next to nothing, and Bi's in Bi₂Se₃ by over half."], "caution": "Some of these results are doubtful; see the notes after them.", "structure": {"cell": {"a": 6.946, "b": 11.088, "c": 6.785, "beta": 107.55}, "sites": [["Ga", "2a", 0, 0, 0], ["Ta", "2d", 0, 0.5, 0.5], ["Br", "4i", 0.2623, 0, 0.7144], ["Br", "8j", 0.2108, 0.3392, 0.731]], "relaxed_in": "r²SCAN+rVV10", "starting_structure": "a calculated one from the Alexandria database"}, "values": {"sites": {"Ga": {"Vzz_1e21_V_per_m2": 4.2, "asymmetry": 0.46, "isotope": "69Ga", "quadrupole_coupling_size_MHz": 17.4, "highest_NQR_line_MHz": 8.98}, "Ta": {"Vzz_1e21_V_per_m2": 4.43, "asymmetry": 0.29, "isotope": "181Ta", "quadrupole_coupling_size_MHz": 340, "highest_NQR_line_MHz": 72.2}, "Br1": {"Vzz_1e21_V_per_m2": 24.6, "asymmetry": 0.01, "Vzz_axis": "towards a neighbouring Ta", "isotope": "79Br", "quadrupole_coupling_size_MHz": 184, "highest_NQR_line_MHz": 91.9}, "Br2": {"Vzz_1e21_V_per_m2": -16.7, "asymmetry": 0.85, "Vzz_axis": "at 89° to its shortest bond (to Ta)", "isotope": "79Br", "quadrupole_coupling_size_MHz": 124, "highest_NQR_line_MHz": 69.2}}}, "ground_state": {"method": "r²SCAN+rVV10", "program": "dft", "energy_above_hull_meV_per_atom": 73, "magnetic_order": "none"}, "notes_on_the_results": {"notes": ["By Löwdin's projections, Br1's p orbital along the axis of Vzz holds 1.61 electrons, and the two across it 1.83 each on average; Br2's p orbital along the axis of Vzz holds 1.85 electrons, and the two across it 1.69 each on average. These counts move charge from anions to cations, so they compare only between sites with like neighbours, and to about 0.03 electron. In our tests such counts followed large changes of a gradient, but not always those of about 10%.", "Where the asymmetry is near 1, Vzz's sign and axis say little.", "The remaining notes are on the crystal's structure and ground state.", "At its size, the gap in r²SCAN+rVV10 is typically 20 to 40% too narrow, by our tests, and can be under half the real one."]}, "run_times": {"this_property": ["r²SCAN+rVV10 single point with electric field gradients (8 atoms, 180 k-points): 31 s on 4 vCPUs (Intel Xeon).", "r²SCAN+rVV10 single point (8 atoms, 180 k-points): 43 s on 4 vCPUs (Intel Xeon).", "Together these used 4.9 vCPU-minutes."]}}